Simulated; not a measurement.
{"formula": "SrTa2V2O11", "space_group": "Cm", "property": "phonon spectrum", "method": {"name": "harmonic phonons by finite displacements in r²SCAN", "program": "Our DFT code for the forces and phonopy 4.13 for the dynamical matrices, with our own scripts for the force constants, their interpolation and the sums", "known_error": "In our tests of r²SCAN, 11 of 136 crystals with a measured structure had an imaginary mode, and in 7 crystals whose lowest mode was at 20i to 73i cm⁻¹, VASP's lay within 9 cm⁻¹ of it. Those tests had phonopy's usual interpolation, and not this one, which hasn't been tested against measurement. It's least sure for the softest sound waves, which it can make too stiff or too soft, above all in layers, chains or molecules."}, "notes": ["The force constants are from frozen waves at 6 distinct wavevectors, on a superlattice that is at least 11 Å across.", "The LO–TO splitting is from Born charges and ε∞ found by perturbation theory in our DFT code with r²SCAN.", "The optical frequencies at Γ are without the shift of the longitudinal modes.", "The zone's boundary is listed only where a wave doubles the cell.", "A negative frequency is an imaginary one.", "Wavevectors q are in the reciprocal axes of the conventional cell.", "The values leave out spin–orbit coupling.", "The remaining notes are on the crystal's structure and ground state.", "In our tests on thirteen oxides of pentavalent V, the gap in r²SCAN was from 13% narrower than the measured one to 30% wider, and more often wider."], "caution": "Some of these results are doubtful; see the notes after them.", "values": {"has_imaginary_modes": true, "most_imaginary_frequency_cm-1": -40, "most_imaginary_at": "Γ", "highest_frequency_cm-1": 1045, "optical_frequencies_at_gamma_cm-1": [-40, 52, 82, 93, 96, 123, 126, 128, 153, 158, 161, 162, 183, 190, 205, 207, 221, 232, 237, 237, 280, 292, 292, 350, 350, 354, 386, 387, 411, 416, 421, 432, 439, 444, 635, 640, 718, 719, 741, 742, 821, 946, 966, 974, 1040], "highest_longitudinal_frequency_at_gamma_cm-1": 1045, "frequencies_at_zone_boundary_cm-1": {"q = (1, 0, 1/2)": [-38, 52, 56, 81, 81, 114, 118, 129, 136, 146, 157, 159, 175, 182, 197, 199, 212, 228, 237, 242, 260, 270, 276, 288, 289, 311, 312, 312, 317, 368, 380, 386, 399, 416, 429, 433, 447, 640, 713, 728, 745, 745, 860, 874, 953, 958, 1009, 1028], "q = (0, 0, 1/2)": [17, 37, 40, 50, 64, 75, 86, 90, 127, 137, 138, 144, 147, 159, 165, 166, 177, 217, 217, 226, 237, 238, 256, 285, 289, 291, 352, 352, 383, 387, 403, 412, 417, 420, 432, 440, 450, 635, 641, 718, 719, 741, 742, 933, 946, 971, 1000, 1045], "q = (1, 0, 0)": [22, 32, 66, 66, 93, 106, 116, 127, 145, 149, 154, 159, 172, 185, 189, 198, 210, 230, 232, 245, 263, 272, 274, 289, 295, 311, 312, 316, 318, 363, 375, 382, 405, 412, 430, 434, 452, 640, 705, 728, 745, 747, 853, 880, 951, 960, 1005, 1031], "q = (1/2, 1/2, 0)": [46, 53, 70, 73, 83, 104, 120, 141, 145, 156, 162, 166, 188, 193, 198, 208, 213, 219, 228, 242, 253, 266, 276, 278, 294, 300, 311, 315, 320, 353, 378, 386, 402, 424, 428, 435, 442, 643, 716, 727, 742, 744, 860, 877, 952, 960, 1012, 1025], "q = (1/2, 1/2, 1/2)": [48, 52, 62, 76, 89, 109, 131, 137, 139, 155, 160, 168, 179, 185, 203, 204, 217, 220, 234, 241, 255, 265, 276, 277, 293, 299, 313, 316, 328, 356, 370, 376, 410, 420, 426, 438, 447, 643, 708, 728, 742, 745, 856, 884, 952, 960, 1007, 1028]}, "dispersion_cm-1": {"(ζ, 0, 0)": {"ζ = 0": [-40, 0, 0, 0, 52, 82, 96, 100, 124, 126, 128, 153, 158, 162, 183, 189, 203, 205, 215, 223, 234, 237, 262, 288, 293, 327, 350, 350, 361, 386, 387, 411, 417, 421, 432, 440, 446, 635, 703, 719, 728, 741, 805, 922, 959, 974, 981, 1040], "ζ = 1/2*": [-25, 45, 47, 68, 74, 96, 107, 117, 130, 141, 145, 156, 161, 177, 190, 202, 203, 212, 223, 230, 242, 246, 262, 285, 290, 322, 332, 333, 361, 368, 381, 400, 404, 416, 432, 437, 451, 639, 708, 723, 740, 742, 822, 902, 956, 965, 996, 1037], "ζ = 1": [22, 32, 66, 66, 93, 106, 116, 127, 145, 149, 154, 159, 172, 185, 189, 198, 210, 230, 232, 245, 263, 272, 274, 289, 295, 311, 312, 316, 318, 363, 375, 382, 405, 412, 430, 434, 452, 640, 705, 728, 745, 747, 853, 880, 951, 960, 1005, 1031]}, "(0, ζ, 0)": {"ζ = 0": [-36, 0, 0, 0, 52, 82, 93, 101, 123, 128, 131, 154, 161, 162, 178, 190, 205, 207, 221, 229, 232, 237, 268, 280, 292, 323, 350, 350, 354, 386, 387, 411, 416, 423, 433, 439, 444, 640, 703, 718, 729, 742, 821, 946, 949, 966, 974, 1040], "ζ = 1/2*": [48, 52, 78, 94, 100, 107, 124, 132, 144, 156, 174, 180, 187, 192, 199, 200, 212, 216, 227, 242, 245, 260, 274, 279, 286, 302, 309, 323, 335, 353, 370, 384, 397, 419, 429, 432, 453, 644, 713, 721, 742, 749, 860, 882, 953, 960, 1009, 1022], "ζ = 1": [22, 32, 66, 66, 93, 106, 116, 127, 145, 149, 154, 159, 172, 185, 189, 198, 210, 230, 232, 245, 263, 272, 274, 289, 295, 311, 312, 316, 318, 363, 375, 382, 405, 412, 430, 434, 452, 640, 705, 728, 745, 747, 853, 880, 951, 960, 1005, 1031]}, "(0, 0, ζ)": {"ζ = 0": [-40, 0, 0, 0, 52, 82, 93, 96, 126, 128, 129, 153, 158, 162, 177, 183, 190, 205, 208, 222, 233, 237, 263, 280, 293, 293, 350, 350, 384, 387, 403, 412, 418, 421, 432, 441, 450, 635, 640, 719, 719, 741, 742, 933, 946, 972, 1000, 1045], "ζ = 1/4*": [-27, 24, 27, 41, 51, 80, 91, 92, 126, 132, 132, 148, 157, 159, 170, 174, 183, 212, 214, 224, 235, 237, 259, 283, 291, 292, 351, 351, 383, 387, 403, 412, 417, 421, 432, 441, 450, 635, 640, 718, 719, 741, 742, 933, 946, 971, 1000, 1045], "ζ = 1/2": [17, 37, 40, 50, 64, 75, 86, 90, 127, 137, 138, 144, 147, 159, 165, 166, 177, 217, 217, 226, 237, 238, 256, 285, 289, 291, 352, 352, 383, 387, 403, 412, 417, 420, 432, 440, 450, 635, 641, 718, 719, 741, 742, 933, 946, 971, 1000, 1045]}}, "density_of_states": {"bin_width_cm-1": 100, "percent_of_modes": [11, 21, 20, 14, 10, 0, 2, 8, 3, 6, 3], "percent_imaginary": 0.4}, "mean_frequency_cm-1": null, "zero_point_energy_meV_per_atom": null, "vibrational_entropy_J_per_K_mol_atoms": null, "isochoric_heat_capacity_J_per_K_mol_atoms": null}, "structure": {"cell": {"a": 9.527, "b": 5.549, "c": 9.514, "beta": 109.22}, "sites": [["Sr", "2a", 0, 0, 0], ["Ta", "2a", 0.0859, 0, 0.3893], ["Ta", "2a", 0.8267, 0, 0.6119], ["V", "2a", 0.3656, 0, 0.1852], ["V", "2a", 0.5732, 0, 0.8155], ["O", "2a", 0.2314, 0, 0.2703], ["O", "2a", 0.2725, 0, 1.0067], ["O", "2a", 0.5995, 0, -0.0059], ["O", "2a", 0.746, 0, 0.7883], ["O", "2a", 0.9286, 0, 0.4703], ["O", "4b", 0.1931, 0.2504, 0.5156], ["O", "4b", 0.4743, 0.2596, 0.2268], ["O", "4b", 0.4739, 0.2594, 0.7453]], "relaxed_in": "r²SCAN", "starting_structure": "a calculated one from the Open Quantum Materials Database"}, "ground_state": {"method": "r²SCAN", "program": "our DFT code", "energy_above_hull_meV_per_atom": 0, "magnetic_order": "none"}, "notes_on_the_results": {"notes": ["For the interpolation, each force constant, apart from the dipoles' part, which is summed by Ewald's method, is shared among its pair's periodic images, with weights that fall as the seventh power of their distance, and the shares are then adjusted to meet Born and Huang's conditions of rotational invariance and zero stress. That leaves the modes at the superlattice's own wavevectors as they were calculated.", "There are imaginary modes at 2 of the 6 wavevectors that were calculated. The lowest calculated mode is 40i cm⁻¹ at Γ. It has 46% of its kinetic energy on O and 46% on Sr, and moves the atoms mostly along b. So the crystal would distort at 0 K, unless zero-point motion prevents it. Heat can make such a structure stable, which harmonic phonons can't show.", "The sums over the modes don't count as values, since they need every mode to be real. With every imaginary mode, which is 0.4% of all, taken as a real one of the same size, the sums over the zone give a mean frequency of 376 cm⁻¹, a zero-point energy of 69.9 meV per atom, and at 298 K an entropy of 21.7 and a heat capacity of 18.7 J/(K·mol of atoms). The lowest gap in the spectrum runs from 453 to 635 cm⁻¹.", "The dispersion's lines are in the reciprocal axes of the conventional cell, and run from Γ up to the wave that doubles the primitive cell. A point with * is interpolated, which is least sure for the lowest branches, and can make a real mode imaginary, or an imaginary one real. At ζ = 0 the longitudinal modes have their shift for that direction."]}, "run_times": {"this_property": ["Our DFT code, r²SCAN single point (16 atoms, 120 k-points): 31 s on 4 vCPUs (AMD EPYC).", "Our DFT code, r²SCAN single point, 241 runs: from 9 s (16 atoms, 120 k-points) to 37 s (32 atoms, 60 k-points) on 16 vCPUs (AMD EPYC), summing to 96 min.", "Our DFT code, r²SCAN DFPT permittivity and Born charges with their ground state (16 atoms, 32 k-points, further k-points of its own for the field's response): 13 s on 16 vCPUs (AMD EPYC).", "phonopy, phonon spectrum and thermal properties from given force constants (16 atoms): 5 s on 4 vCPUs (AMD EPYC).", "phonopy, phonon spectrum and thermal properties from given force constants (16 atoms): 49 s on 1 vCPU (Intel Xeon).", "phonopy, phonon density of states from given force constants (16 atoms): 15 s on 1 vCPU (Intel Xeon).", "phonopy, phonon dispersion from given force constants (16 atoms): 1 s on 1 vCPU (Intel Xeon).", "Together these used 26 vCPU-hours."]}}